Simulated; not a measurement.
{"formula": "CoCuGe", "space_group": "P4/nmm", "property": "plasma frequency and Fermi velocity", "method": {"name": "r²SCAN", "program": "The DFT code and BoltzTraP2 26.3.1", "known_error": "In our tests on 28 metals, its plasma frequencies missed the measured ones by 13% in the median and were mostly too high, most of all in the magnets Fe and FeSn, at 1.7 and 2.6 times the measured."}, "notes": ["BoltzTraP2 interpolated the bands from 250 irreducible k-points. The sums over the Fermi surface are at 300 K, without spin–orbit coupling. The plasma frequency is Drude's, unscreened. All electrons are taken to have one mean free path λ, which isn't calculated. Correlations that make electrons heavier are left out.", "The remaining notes are on the crystal's structure and ground state.", "r²SCAN puts the magnetic metals Cr, Fe and Co too low in energy beside many of their compounds, so one that has been made can seem unstable, most of all where that element is among its competing phases."], "values": {"plasma_frequency_eV": 3.27, "rms_fermi_velocity_1e5_m_per_s": 4.21, "resistivity_times_mean_free_path_1e-16_ohm_m2": 20.5, "lowest_plasma_frequency_eV": 2.41, "highest_plasma_frequency_eV": 3.62, "resistivity_times_mean_free_path_along_best_axis_1e-16_ohm_m2": 17.7, "resistivity_times_mean_free_path_along_worst_axis_1e-16_ohm_m2": 30.3}, "structure": {"origin_choice": 2, "cell": {"a": 3.667, "c": 5.731}, "sites": [["Co", "2a", 0.75, 0.25, 0], ["Cu", "2c", 0.25, 0.25, 0.3236], ["Ge", "2c", 0.25, 0.25, 0.7451]], "relaxed_in": "r²SCAN", "starting_structure": "a calculated one from the Alexandria database"}, "ground_state": {"method": "r²SCAN", "program": "dft", "energy_above_hull_meV_per_atom": 109, "magnetic_order": "none"}, "notes_on_the_results": {"notes": ["The plasma frequency is 3.62 eV in the ab plane and 2.41 along c, with a root mean square of 3.27. On their own k-mesh, these sums have 0.30 states per eV and atom at the Fermi level.", "The resistivity times λ is 17.7 × 10⁻¹⁶ Ω m² in the ab plane and 30.3 along c, with a harmonic mean of 20.5."]}, "run_times": {"this_property": ["r²SCAN single point with band energies, 3 runs (6 atoms, 576 k-points): from 15 s (bands at 105 k-points) to 25 s (bands at 320 k-points) on 4 vCPUs (Intel Xeon), summing to 63 s.", "BoltzTraP2, band interpolation and Boltzmann transport, 2 runs (6 atoms, 6 bands): 5 s (105 irreducible k-points) and 5 s (250 irreducible k-points) on 4 vCPUs (AMD EPYC).", "Together these used 4.9 vCPU-minutes."]}}